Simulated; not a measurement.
{"formula": "C20H22CdN8O6", "space_group": "P-1", "property": "spin–orbit splittings at the band edges", "method": {"name": "r²SCAN with spin–orbit coupling", "program": "dft", "known_error": "In our tests on 11 semiconductors with no atom heavier than tellurium, r²SCAN's split-off energies were typically 5% under the measured ones (in Carrier and Wei, arXiv:cond-mat/0403409), while its gaps are usually too narrow, and its spin splittings have had only one test against measurement (Sakano et al., arXiv:1205.3005)."}, "notes": ["The bands, and so the gap, were made self-consistent with spin–orbit coupling, with no atom moved.", "The crystal has an inversion, which with time reversal keeps every level twofold, so no band's spins are split.", "Coordinates of k are in the reciprocal axes of the conventional cell.", "The remaining notes are on the crystal's structure and ground state.", "The gap in r²SCAN+rVV10 is typically 20 to 30% too narrow, by our tests."], "structure": {"cell": {"a": 5.572, "b": 9.634, "c": 11.041, "alpha": 69.09, "beta": 79.4, "gamma": 83.13}, "sites": [["Cd", "1a", 0, 0, 0], ["C", "2i", 0.0161, 0.6035, 0.2054], ["C", "2i", 0.0426, 0.5357, 0.7075], ["C", "2i", 0.0939, 0.3929, 0.3941], ["C", "2i", 0.1643, 0.1201, 0.2013], ["C", "2i", 0.2129, 0.6735, 0.2185], ["C", "2i", 0.2949, 0.4578, 0.4061], ["C", "2i", 0.3538, 0.5967, 0.3188], ["C", "2i", 0.4508, 0.3161, 0.1153], ["C", "2i", 0.4668, 0.8666, 0.1337], ["C", "2i", 0.4768, 0.1151, 0.3283], ["O", "2i", 0.0601, 0.1658, 0.1019], ["O", "2i", 0.1443, 0.1931, 0.5807], ["O", "2i", 0.1521, 0.8051, 0.5229], ["N", "2i", 0.0254, 0.2516, 0.4895], ["N", "2i", 0.2647, 0.8146, 0.1322], ["N", "2i", 0.3464, 0.1859, 0.2171], ["N", "2i", 0.3539, 0.0797, 0.8681], ["H", "2i", 0.0865, 0.3392, 0.8746], ["H", "2i", 0.1095, 0.0197, 0.2846], ["H", "2i", 0.1932, 0.5909, 0.7165], ["H", "2i", 0.3406, 0.3548, 0.0365], ["H", "2i", 0.3433, 0.9287, 0.7049], ["H", "2i", 0.4016, 0.3976, 0.4834], ["H", "2i", 0.3744, 0.0235, 0.3999], ["H", "2i", 0.3613, 0.7125, 0.922], ["H", "2i", 0.451, 0.4039, 0.1564], ["H", "2i", 0.5089, 0.6494, 0.3268], ["H", "2i", 0.4998, 0.1957, 0.3731]], "relaxed_in": "r²SCAN+rVV10", "starting_structure": "a measured one from the Crystallography Open Database"}, "values": {"r²SCAN_gap_without_the_coupling_eV": 2.13, "r²SCAN_gap_with_the_coupling_eV": 2.13, "valence_top_at": "zone-boundary point k = (0, 0.5, 0)", "conduction_bottom_at": "zone-boundary point k = (0.5, 0.5, 0.5)", "valence_spin_splitting_meV": 0, "valence_spin_splitting_coefficient_α_eV_Å": 0, "conduction_spin_splitting_meV": 0, "conduction_spin_splitting_coefficient_α_eV_Å": 0}, "ground_state": {"method": "r²SCAN+rVV10", "program": "dft", "energy_above_hull_meV_per_atom": 315, "magnetic_order": "none"}, "notes_on_the_results": {"notes": ["Without the coupling, neither edge is a threefold level that lies clear of the other bands, so no split-off energy is given.", "The remaining notes are on the crystal's structure and ground state.", "Its volume ends 7% smaller than in the measured structure from which it began. The calculation leaves out thermal and zero-point expansion."]}, "run_times": {"this_property": ["r²SCAN single point, 2 runs (57 atoms): 13 s (24 k-points) and 22 s (72 k-points) on 16 vCPUs (AMD EPYC).", "r²SCAN single point with band energies, 3 runs (57 atoms, 24 k-points): from 13 s (bands at 15 k-points) to 23 s (bands at 82 k-points) on 16 vCPUs (AMD EPYC), summing to 52 s.", "r²SCAN+SOC single point with band energies (57 atoms, 24 k-points, with a search for the band edges over many further k-points): 37 s on 16 vCPUs (AMD EPYC).", "Together these used 33 vCPU-minutes."]}}